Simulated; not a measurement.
{"formula": "Rb2TiSe3", "space_group": "Cmcm", "property": "refractive index and optical absorption", "method": {"name": "r²SCAN+rVV10 by independent particles, moved to HSE06's gap, without excitons, local fields, phonons or spin–orbit coupling", "program": "dft", "known_error": "In our tests on 54 crystals with direct gaps over 1.2 eV, it missed the refractive index measured below the gap by 3% on average, while Abbe numbers were about a quarter too high, and absorption near the edge was often only half the measured."}, "notes": ["The onsets share the error of HSE06's gap. In our tests on 150 semiconductors to which it gave 1 to 4 eV, HSE06 missed the measured gap by 0.3 eV on average, and was up to about 1 eV too narrow in ionic ones.", "Coordinates of k are in the reciprocal axes of the conventional cell."], "caution": "Some of these results are doubtful; see the notes after them.", "values": {"refractive_index_at_long_wavelengths": 2.38, "electronic_permittivity": 5.7, "refractive_index_at_589_nm": 2.36, "refractive_index_at_589_nm_by_polarisation": {"along a": 2.41, "along b": 2.56, "along c": 2.1}, "birefringence_at_long_wavelengths": 0.439, "birefringence_at_589_nm": 0.461, "abbe_number": null, "onset_of_direct_absorption_at_1_per_μm_eV": 1.67, "onset_above_band_gap_eV": 0.01, "onset_of_direct_absorption_at_10_per_μm_eV": 1.78, "direct_absorption_at_589_nm_per_μm": 5.0, "efficiency_of_an_ideal_solar_cell_0.5_μm_thick_by_direct_absorption_percent": 29.2}, "structure": {"cell": {"a": 12.277, "b": 9.053, "c": 6.788}, "sites": [["Rb", "8g", 0.1535, 0.1671, 0.25], ["Ti", "4c", 0, 0.5827, 0.25], ["Se", "4c", 0, 0.8419, 0.25], ["Se", "8e", 0.3608, 0, 0]], "relaxed_in": "r²SCAN+rVV10", "starting_structure": "a calculated one from the Alexandria database"}, "ground_state": {"method": "r²SCAN+rVV10", "program": "dft", "energy_above_hull_meV_per_atom": 0, "magnetic_order": "none"}, "notes_on_the_results": {"notes": ["Every transition is moved up by 0.59 eV, which makes the least direct gap 1.66 eV, as in HSE06. That is also its band gap.", "The transition across r²SCAN+rVV10's least direct gap, at the zone-boundary point k = (1, 0, 0), is weak: its Kane energy 2|p|²/m is 0.81 eV, as a mean over polarisations (0.00 along a, 0.00 along b and 2.4 along c). The first transition at that point whose mean Kane energy is 1 eV or more lies 0.80 eV higher.", "Some polarisation reaches 1 per μm at 1.66 eV, and at 2.54 eV all of them do, a spread of 0.88 eV. By axis, it is first reached at 2.31 eV along a, 2.54 eV along b and 1.66 eV along c.", "Up to 9 eV, the mean ε₂, smoothed by 0.1 eV, has 5 peaks, of which the lowest in energy and the most prominent are 3.8 at 1.8 eV, 6.2 at 3.4 eV, 5.5 at 5.0 eV and 5.5 at 6.8 eV.", "Light of 589 nm lies above the direct gap, so the index there is the real part of a complex one, which we haven't tested and which can change fast with the wavelength. The mean index rises by 0.3809 from 656 to 486 nm, for an Abbe number of 3.6, which doesn't count, since the crystal absorbs at or near those wavelengths.", "The mean indices, the absorption, its onsets and the efficiency are from n and k averaged over the three principal polarisations, whose permittivities are the eigenvalues of the complex tensor. The electronic permittivity is the mean of those eigenvalues in the static limit, and so needn't be the mean index squared. At 589 nm the three polarisations have indices of 2.10, 2.41 and 2.56, and coefficients 4πk/λ of 15, 0.12 and 0.07 per μm. Where the polarisations differ much, a real film or powder can be far from their mean, depending on its grains' size and orientation.", "Sunlight (AM1.5G) offers 23.6 mA/cm² above the band gap of 1.66 eV, of which a film 500 nm thick on a mirror, with no reflection at its front, absorbs 23.2. With only the radiative loss of a perfect absorber with that gap, a film's efficiency would be 29.2%.", "The remaining notes are on the crystal's structure and ground state.", "The crystal's relaxation began in space group C2/c with 12 atoms in the primitive cell, and ended within 0.03 Å of the higher symmetry of space group Cmcm.", "At its size, the gap in r²SCAN+rVV10 is typically 20 to 40% too narrow, by our tests, and can be under half the real one."]}, "run_times": {"this_property": ["HSE06 single point with band energies (12 atoms, 36 k-points, bands at 2 k-points): 27 s on 16 vCPUs (AMD EPYC).", "r²SCAN+rVV10 single point with independent-particle optics, 2 runs (12 atoms, 48 k-points): 84 s (1 k-point for the optics, 30 empty bands) and 21 min (76 empty bands, k·p interpolation between the k-points) on 4 vCPUs (Intel Xeon).", "Together these used 96 vCPU-minutes."]}}